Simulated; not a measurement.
{"formula": "YMoN3", "space_group": "C2/c", "property": "infrared spectrum", "method": {"name": "r²SCAN, from the harmonic vibrations at Γ and the Born charges", "program": "dft", "known_error": "In our tests of r²SCAN on 200 measured infrared and Raman lines of 41 crystals, half of the frequencies were within 1.6% and nine in ten within 7%, soft ones worst, but no intensity was compared with a measurement."}, "notes": ["By symmetry, the optical modes are 14Ag + 16Bg, seen in Raman spectra alone; and 13Au + 14Bu, seen in infrared spectra alone.", "The lines are at their harmonic, transverse frequencies. Stability away from Γ wasn't calculated. Intensities are areas, averaged over directions and for a mole of the formula as it's written. A relative one has the largest as 100, and is null where symmetry forbids the line. Brackets give the direction of the field that is absorbed. Only the main shares of the kinetic energy are given. A line with no motion named may still stretch bonds.", "The remaining notes are on the crystal's structure and ground state.", "The gap in r²SCAN is typically 20 to 30% too narrow, by our tests."], "caution": "Some of these results are doubtful; see the notes after them.", "values": {"infrared_active_lines": 27, "strongest_line_cm-1": 709, "its_intensity_km_per_mol": 3082, "total_intensity_km_per_mol": 9556, "highest_polar_longitudinal_frequency_cm-1": 1012, "lines": [{"frequency_cm-1": 75, "symmetry": "Bg", "relative_intensity": null, "raman_active": true, "kinetic_energy": "Y 80%"}, {"frequency_cm-1": 88, "symmetry": "Bu (⊥ b)", "relative_intensity": 0, "raman_active": false, "kinetic_energy": "Y 61%, Mo 21%, N 19%"}, {"frequency_cm-1": 89, "symmetry": "Bg", "relative_intensity": null, "raman_active": true, "kinetic_energy": "Mo 48%, Y 36%, N 16%"}, {"frequency_cm-1": 96, "symmetry": "Ag", "relative_intensity": null, "raman_active": true, "kinetic_energy": "Mo 58%, N 25%, Y 16%"}, {"frequency_cm-1": 127, "symmetry": "Bg", "relative_intensity": null, "raman_active": true, "kinetic_energy": "Y 48%, N 30%, Mo 22%"}, {"frequency_cm-1": 130, "symmetry": "Ag", "relative_intensity": null, "raman_active": true, "kinetic_energy": "Mo 44%, Y 42%"}, {"frequency_cm-1": 130, "symmetry": "Au (∥ b)", "relative_intensity": 2, "raman_active": false, "kinetic_energy": "Y 45%, N 28%, Mo 27%"}, {"frequency_cm-1": 133, "symmetry": "Bu (⊥ b)", "relative_intensity": 0, "raman_active": false, "kinetic_energy": "Y 47%, N 28%, Mo 25%"}, {"frequency_cm-1": 149, "symmetry": "Ag", "relative_intensity": null, "raman_active": true, "kinetic_energy": "Y 64%, N 20%, Mo 16%"}, {"frequency_cm-1": 160, "symmetry": "Bg", "relative_intensity": null, "raman_active": true, "kinetic_energy": "Y 66%, Mo 21%"}, {"frequency_cm-1": 176, "symmetry": "Au (∥ b)", "relative_intensity": 2, "raman_active": false, "kinetic_energy": "Y 65%, Mo 25%"}, {"frequency_cm-1": 177, "symmetry": "Ag", "relative_intensity": null, "raman_active": true, "kinetic_energy": "Mo 42%, N 33%, Y 25%"}, {"frequency_cm-1": 181, "symmetry": "Bu (⊥ b)", "relative_intensity": 3, "raman_active": false, "kinetic_energy": "Y 87%"}, {"frequency_cm-1": 192, "symmetry": "Bg", "relative_intensity": null, "raman_active": true, "kinetic_energy": "Y 70%, Mo 23%"}, {"frequency_cm-1": 192, "symmetry": "Bu (⊥ b)", "relative_intensity": 3, "raman_active": false, "kinetic_energy": "Mo 43%, Y 37%, N 20%"}, {"frequency_cm-1": 221, "symmetry": "Bg", "relative_intensity": null, "raman_active": true, "kinetic_energy": "Y 45%, N 36%, Mo 20%"}, {"frequency_cm-1": 222, "symmetry": "Ag", "relative_intensity": null, "raman_active": true, "kinetic_energy": "Mo 63%, N 21%, Y 16%"}, {"frequency_cm-1": 224, "symmetry": "Au (∥ b)", "relative_intensity": 2, "raman_active": false, "kinetic_energy": "Mo 38%, Y 36%, N 27%"}, {"frequency_cm-1": 225, "symmetry": "Bu (⊥ b)", "relative_intensity": 6, "raman_active": false, "kinetic_energy": "Y 39%, N 34%, Mo 26%"}, {"frequency_cm-1": 239, "symmetry": "Au (∥ b)", "relative_intensity": 0, "raman_active": false, "kinetic_energy": "Mo 55%, N 38%"}, {"frequency_cm-1": 244, "symmetry": "Ag", "relative_intensity": null, "raman_active": true, "kinetic_energy": "N 60%, Y 30%"}, {"frequency_cm-1": 244, "symmetry": "Bu (⊥ b)", "relative_intensity": 8, "raman_active": false, "kinetic_energy": "N 52%, Y 33%"}, {"frequency_cm-1": 246, "symmetry": "Bg", "relative_intensity": null, "raman_active": true, "kinetic_energy": "Mo 39%, Y 34%, N 27%"}, {"frequency_cm-1": 280, "symmetry": "Bu (⊥ b)", "relative_intensity": 4, "raman_active": false, "kinetic_energy": "N 89%"}, {"frequency_cm-1": 294, "symmetry": "Bg", "relative_intensity": null, "raman_active": true, "kinetic_energy": "N 62%, Mo 30%"}, {"frequency_cm-1": 301, "symmetry": "Au (∥ b)", "relative_intensity": 2, "raman_active": false, "kinetic_energy": "N 68%, Mo 30%"}, {"frequency_cm-1": 304, "symmetry": "Ag", "relative_intensity": null, "raman_active": true, "kinetic_energy": "N 96%"}, {"frequency_cm-1": 328, "symmetry": "Bg", "relative_intensity": null, "raman_active": true, "kinetic_energy": "N 89%"}, {"frequency_cm-1": 341, "symmetry": "Au (∥ b)", "relative_intensity": 4, "raman_active": false, "kinetic_energy": "N 95%"}, {"frequency_cm-1": 378, "symmetry": "Bu (⊥ b)", "relative_intensity": 9, "raman_active": false, "kinetic_energy": "N 93%"}, {"frequency_cm-1": 399, "symmetry": "Ag", "relative_intensity": null, "raman_active": true, "kinetic_energy": "N 96%"}, {"frequency_cm-1": 399, "symmetry": "Bg", "relative_intensity": null, "raman_active": true, "kinetic_energy": "N 92%"}, {"frequency_cm-1": 408, "symmetry": "Bu (⊥ b)", "relative_intensity": 4, "raman_active": false, "kinetic_energy": "N 93%"}, {"frequency_cm-1": 418, "symmetry": "Au (∥ b)", "relative_intensity": 2, "raman_active": false, "kinetic_energy": "N 92%"}, {"frequency_cm-1": 425, "symmetry": "Bg", "relative_intensity": null, "raman_active": true, "kinetic_energy": "N 97%"}, {"frequency_cm-1": 427, "symmetry": "Ag", "relative_intensity": null, "raman_active": true, "kinetic_energy": "N 93%"}, {"frequency_cm-1": 438, "symmetry": "Bu (⊥ b)", "relative_intensity": 9, "raman_active": false, "kinetic_energy": "N 90%"}, {"frequency_cm-1": 447, "symmetry": "Au (∥ b)", "relative_intensity": 7, "raman_active": false, "kinetic_energy": "N 95%"}, {"frequency_cm-1": 458, "symmetry": "Bg", "relative_intensity": null, "raman_active": true, "kinetic_energy": "N 96%"}, {"frequency_cm-1": 464, "symmetry": "Au (∥ b)", "relative_intensity": 0, "raman_active": false, "kinetic_energy": "N 68%, Mo 32%"}, {"frequency_cm-1": 477, "symmetry": "Bu (⊥ b)", "relative_intensity": 5, "raman_active": false, "kinetic_energy": "N 72%, Mo 27%"}, {"frequency_cm-1": 496, "symmetry": "Bg", "relative_intensity": null, "raman_active": true, "kinetic_energy": "N 61%, Mo 38%"}, {"frequency_cm-1": 502, "symmetry": "Ag", "relative_intensity": null, "raman_active": true, "kinetic_energy": "N 88%"}, {"frequency_cm-1": 514, "symmetry": "Au (∥ b)", "relative_intensity": 1, "raman_active": false, "kinetic_energy": "N 89%"}, {"frequency_cm-1": 545, "symmetry": "Ag", "relative_intensity": null, "raman_active": true, "kinetic_energy": "N 85%"}, {"frequency_cm-1": 709, "symmetry": "Bu (⊥ b)", "relative_intensity": 100, "raman_active": false, "kinetic_energy": "N 90%", "motion": "stretches Mo–N"}, {"frequency_cm-1": 720, "symmetry": "Ag", "relative_intensity": null, "raman_active": true, "kinetic_energy": "N 91%", "motion": "stretches Mo–N"}, {"frequency_cm-1": 722, "symmetry": "Bg", "relative_intensity": null, "raman_active": true, "kinetic_energy": "N 84%, Mo 15%", "motion": "stretches Mo–N"}, {"frequency_cm-1": 727, "symmetry": "Bu (⊥ b)", "relative_intensity": 81, "raman_active": false, "kinetic_energy": "N 82%, Mo 18%", "motion": "stretches Mo–N"}, {"frequency_cm-1": 754, "symmetry": "Au (∥ b)", "relative_intensity": 23, "raman_active": false, "kinetic_energy": "N 87%", "motion": "stretches Mo–N"}, {"frequency_cm-1": 768, "symmetry": "Ag", "relative_intensity": null, "raman_active": true, "kinetic_energy": "N 84%, Mo 15%", "motion": "stretches Mo–N"}, {"frequency_cm-1": 853, "symmetry": "Bg", "relative_intensity": null, "raman_active": true, "kinetic_energy": "N 84%, Mo 15%", "motion": "stretches Mo–N"}, {"frequency_cm-1": 881, "symmetry": "Au (∥ b)", "relative_intensity": 30, "raman_active": false, "kinetic_energy": "N 88%", "motion": "stretches Mo–N"}, {"frequency_cm-1": 971, "symmetry": "Bu (⊥ b)", "relative_intensity": 1, "raman_active": false, "kinetic_energy": "N 92%", "motion": "stretches Mo–N"}, {"frequency_cm-1": 971, "symmetry": "Ag", "relative_intensity": null, "raman_active": true, "kinetic_energy": "N 93%", "motion": "stretches Mo–N"}, {"frequency_cm-1": 999, "symmetry": "Bg", "relative_intensity": null, "raman_active": true, "kinetic_energy": "N 99%", "motion": "stretches Mo–N"}, {"frequency_cm-1": 1000, "symmetry": "Au (∥ b)", "relative_intensity": 3, "raman_active": false, "kinetic_energy": "N 98%", "motion": "stretches Mo–N"}]}, "structure": {"cell": {"a": 10.925, "b": 9.395, "c": 6.199, "beta": 110.72}, "sites": [["Y", "4e", 0, 0.0871, 0.25], ["Y", "4e", 0, 0.698, 0.25], ["Mo", "8f", 0.2097, 0.4078, 0.2359], ["N", "8f", 0.1107, 0.1117, 0.6523], ["N", "8f", 0.1344, 0.2414, 0.1515], ["N", "8f", 0.1417, 0.495, 0.4532]], "relaxed_in": "r²SCAN", "starting_structure": "a calculated one from the Materials Project"}, "ground_state": {"method": "r²SCAN", "program": "dft", "energy_above_hull_meV_per_atom": 0, "magnetic_order": "none"}, "notes_on_the_results": {"notes": ["The second strongest line, at 727 cm⁻¹, is 81% as strong as the strongest, so a small error could make them change places.", "The Born charges, as means over directions and each element's atoms, are 4.23 for Y, 4.83 for Mo and −3.02 for N."]}, "run_times": {"this_property": ["r²SCAN DFPT Γ-point phonons, permittivity and Born charges with their ground state (20 atoms, 48 k-points, 192-point k-mesh for the field's response in a reduced basis): 12 min on 16 vCPUs (AMD EPYC)."]}}